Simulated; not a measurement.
{"formula": "Ca5(BO3)3F", "space_group": "Cm", "property": "relaxed structure and ground state", "method": {"name": "revPBE", "program": "dft", "in_general": "The crystal is relaxed with density functional theory in a plane-wave PAW code, using revPBE, a GGA functional, with spin. DFT starts from a learned potential's guess (PET-MAD or PET-OMat) where that lies near the starting structure, and from the starting structure too where the guess goes far. A few collinear magnetic orders are tried wherever a moment survives, and the relaxation keeps the starting symmetry unless such an order lowers it. All this is at 0 K, for perfectly ordered crystals, without zero-point energy, spin–orbit coupling, a Hubbard U or long-range dispersion forces."}, "values": {"volume_Å3_per_atom": 13.33, "density_g_per_cm3": 2.74, "formation_energy_eV_per_atom": -2.864, "band_gap_eV": 4.32, "least_direct_gap_eV": 4.32, "magnetic_order": "none"}, "structure": {"cell": {"a": 8.258, "b": 16.384, "c": 3.612, "beta": 100.88}, "sites": [["Ca", "2a", 0, 0, 0], ["Ca", "4b", 0.1073, 0.3814, 0.2816], ["Ca", "4b", 0.2302, 0.1775, 0.6281], ["B", "2a", 0.3509, 0, 0.6672], ["B", "4b", 0.4131, 0.3032, 0.0355], ["O", "2a", 0.1792, 0, 0.5856], ["O", "4b", 0.0503, 0.1463, 0.054], ["O", "4b", 0.2586, 0.3264, 0.8354], ["O", "4b", 0.4251, 0.2273, 0.2137], ["O", "4b", 0.4365, 0.0737, 0.7085], ["F", "2a", 0.7915, 0, 0.3804]], "relaxed_in": "revPBE", "starting_structure": "a measured one from the Crystallography Open Database", "before_relaxation": {"space_group": "Cm", "cell": {"a": 8.129, "b": 16.051, "c": 3.539, "beta": 100.94}, "sites": [["Ca", "2a", 0, 0, 0], ["Ca", "4b", 0.1125, 0.3825, 0.2958], ["Ca", "4b", 0.2343, 0.1782, 0.6337], ["B", "2a", 0.3556, 0, 0.674], ["B", "4b", 0.42, 0.3043, 0.047], ["O", "2a", 0.1826, 0, 0.581], ["O", "4b", 0.0566, 0.1439, 0.055], ["O", "4b", 0.263, 0.3278, 0.843], ["O", "4b", 0.4359, 0.2293, 0.235], ["O", "4b", 0.444, 0.0737, 0.722], ["F", "2a", 0.7952, 0, 0.388]]}}, "measured": ["Measured at an unlisted temperature: a = 8.129 Å, b = 16.051 Å, c = 3.539 Å and β = 100.94° (Acta Crystallographica C 45, 1861, 1989; COD 2018872). The relaxed volume is 5.8% larger. In the measured cell, the relaxed fractional coordinates put every atom within 0.07 Å of its measured place."], "notes_on_the_results": {"notes": ["Relaxed Ca₅(BO₃)₃F: space group Cm, 18 atoms in the primitive cell, 13.33 Å³ per atom, 2.74 g/cm³", "Neighbours: Ca1 has 4 O (1 at 2.30, 1 at 2.34 and 2 at 2.43 Å) and 2 F at 2.40 and 2.55 Å [CaO₄F₂ octahedron, angles 81 to 102°]. Ca2 has 5 O (1 at 2.31, 1 at 2.33 and 3 at 2.39 Å) and 1 F at 2.45 Å [CaO₅F octahedron, angles 80 to 100°]. Ca3 has 8 O (6 at 2.37 to 2.55 and 2 at 2.94 to 3.10 Å). B1 and B2 have 3 O at 1.39 to 1.40 Å. O1 has 1 B at 1.39 Å and 4 Ca (1 at 2.30, 1 at 2.34 and 2 at 2.94 Å). O2, O3 and O5 have 1 B at 1.39 to 1.40 Å and 3 Ca at 2.33 to 2.55 Å. O4 has 1 B at 1.40 Å and 4 Ca (3 at 2.31 to 2.54 and 1 at 3.10 Å). F has 4 Ca (1 at 2.40, 2 at 2.45 and 1 at 2.55 Å). The shortest Ca–B distance is 2.80 Å and Ca–Ca 3.61 Å.", "Formation energy: −2.864 eV per atom, from fcc Ca (space group Fm-3m), α-rhombohedral B (space group R-3m), O₂ molecules and F₂ molecules.", "Magnetism: no moments survive from a start with parallel spins.", "Band gap (revPBE): 4.32 eV, direct, at Γ."]}, "run_times": {"this_calculation": ["revPBE single point, 2 runs (18 atoms): 14 s (48 k-points, spin-polarised) and 21 s (180 k-points) on 4 vCPUs (AMD EPYC).", "revPBE relaxation (18 atoms, 48 k-points, 6 steps): 14 s on 4 vCPUs (AMD EPYC).", "revPBE single point with band energies (18 atoms, 40 k-points, bands at 94 k-points): 12 s on 16 vCPUs (AMD EPYC).", "revPBE single point with band energies (18 atoms, 40 k-points, bands at 5 k-points): 7 s on 4 vCPUs (AMD EPYC).", "Together these used 6.9 vCPU-minutes."]}}